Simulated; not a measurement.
{"formula": "ScIn2S4", "space_group": "Imma", "property": "lattice thermal conductivity", "of": {"temperature_K": 600}, "method": {"name": "the phonons' Boltzmann equation with three-phonon, four-phonon and isotope scattering but none by electrons, and wave-like tunnelling between branches, on forces from r²SCAN", "program": "The DFT code, phono3py 4.13 and FourPhonon 1.3, with our own scripts for the force constants", "known_error": "In our tests near 300 K, some in PBEsol, crystals that were too anharmonic for this method or had imaginary modes came out at 0.3 to 4 times the measured value."}, "notes": ["The crystal is taken as perfectly ordered, and any mixing of its elements on one kind of site, as in a solid solution, would usually lower the conductivity, and greatly if their masses differ widely.", "In r²SCAN the crystal has no gap, or one of under 0.1 eV. Heat that electrons carry, which is most of a good metal's, is left out, and so is their scattering of phonons. In our test, InAs, InSb and black phosphorus, whose calculated gaps are under 0.1 eV, came within 13% of their measured conductivities. Cu, TiC and θ-TaN came within 15% of the lattice's part in published calculations that have that scattering, but W was 4 times as high. Al was about 2 to 3.5 times as high as published even without it. TiN, HfN, TaC and NbC, which were checked for their high values, were 4 to 9 times as high as published lattice parts.", "An element's sites are numbered in the order in which the structure lists them.", "The supercells' electrons are smeared by 0.2 eV, which weakens any anomaly that comes from the Fermi surface.", "Wavevectors q are in the reciprocal axes of the conventional cell."], "caution": "Some of these results are doubtful; see the notes after them.", "values": {"conductivity_W_per_m_K": null}, "structure": {"cell": {"a": 7.654, "b": 7.735, "c": 11.039}, "sites": [["Sc", "4c", 0.25, 0.25, 0.25], ["In", "4a", 0, 0, 0], ["In", "4e", 0, 0.25, 0.625], ["S", "8h", 0, 0.0209, 0.2423], ["S", "8i", 0.2356, 0.25, 0.0147]], "relaxed_in": "r²SCAN", "starting_structure": "a calculated one from the Alexandria database"}, "ground_state": {"method": "r²SCAN", "program": "dft", "energy_above_hull_meV_per_atom": 83, "magnetic_order": "none"}, "notes_on_the_results": {"notes": ["The conductivity isn't settled, since in displacements as large as thermal motion's at 600 K the cubic forces are 34.1% of the harmonic ones, and we trust force constants of the lattice at rest only up to 30%. The fitted force constants give no imaginary phonon.", "Its phonons' widths are on average 9.4% of their frequencies, where we trust this perturbation theory only up to 8%. The solution itself came to 0.95 W/(m K), as a mean over directions. That and the figures below may be far off, and count as no values. In our tests, crystals that were too anharmonic mostly came out at 0.4 to 0.9 times their measured conductivities, but CuI at 4 times. The force constants were fitted to the forces in 100 randomly displaced supercells, without the long-range forces of Born charges, which need a gap.", "By direction, the solution came to 1.05 W/(m K) along a, 0.86 along b and 0.94 along c.", "The heat capacity is 1.74 MJ/(m³ K). In displacements as large as classical thermal motion's, the cubic forces are 34% of the harmonic ones. The strongest bonds set that figure, which says little of a loosely held atom. Over all the modes, most of which carry little heat, the phonons' widths are on average 9.4% of their frequencies. Four-phonon collisions make 9% of the scattering of those that carry the heat.", "Half of the heat is carried by phonons below 36 cm⁻¹, and nine tenths below 160, in a spectrum that reaches 325. Half is carried by free paths of over 8.7 nm, in modes that hold 0.80% of the heat capacity. Half is carried by phonons that are faster than 1.9 km/s, and half by those that live longer than 3.5 ps. These medians follow whichever modes still carry the heat, so more scattering can raise them.", "By frequency, in steps of 25 cm⁻¹ from zero, the shares of the heat are 30, 34, 9, 7, 5, 3, 3, 3 and 2%, with 3% above 225. By branch, counted from the lowest at each wavevector, the first 6 carry 20, 35, 13, 2, 1 and 2%, and the other 36 together 27%.", "These are the 8 modes with the largest shares of the heat on this mesh of 490 wavevectors, each with its number of equivalent wavevectors, its frequency, speed and lifetime, and their joint share: branch 2 at q = (0, 0, 1/5), ×2, 15 cm⁻¹, 2.5 km/s, 33 ps, 3.2%; branch 2 at q = (1/7, 0, 0), ×2, 16 cm⁻¹, 2.5 km/s, 31 ps, 3.1%; branch 2 at q = (0, 1/7, 0), ×2, 12 cm⁻¹, 2.0 km/s, 50 ps, 3.0%; branch 2 at q = (0, 1/7, 1/5), ×4, 19 cm⁻¹, 2.2 km/s, 22 ps, 2.9%; branch 2 at q = (1/7, 0, 1/5), ×4, 19 cm⁻¹, 2.0 km/s, 24 ps, 2.7%; branch 2 at q = (1/7, 1/7, 0), ×4, 20 cm⁻¹, 2.2 km/s, 18 ps, 2.6%; branch 3 at q = (1/7, 0, 0), ×2, 27 cm⁻¹, 4.3 km/s, 8.1 ps, 2.4%; branch 1 at q = (1/7, 0, 0), ×2, 12 cm⁻¹, 1.9 km/s, 39 ps, 2.4%. The modes nearest Γ also stand for the longer waves that the mesh misses, so their shares, and those of the lowest frequencies, depend on the mesh.", "It would be 6% higher without four-phonon scattering, the same with one isotope of each element, and the same by relaxation times. Tunnelling between modes gives 38% of it, or 0.36 W/(m K), which is left out of the shares of the heat above. Our own correction for the longest sound waves, which phono3py's mesh samples poorly, gives 9% of the conductivity. In grains of 100 nm, whose walls scatter every phonon, it is 0.85 W/(m K), or 89% as much. Of the heat in those grains, tunnelling aside, half is carried below 41 cm⁻¹ and nine tenths below 170, and the lowest three branches carry 62%. With the bulk crystal's tunnelling, the conductivity within such a grain is 0.93 W/(m K) along a, 0.79 along b and 0.84 along c. Tunnelling isn't calculated again for the mean values without four-phonon scattering, with one isotope of each element and in grains, but is held at 0.36 W/(m K).", "By the fitted force constants, the lowest optical mode at Γ is 57 cm⁻¹, moving the atoms mostly along c, with 79% of its kinetic energy on In (69% on In1) and 16% on S (15% on S1); and the lowest mode of the waves that double the cell, at q = (1/2, 0, 1/2), is 38 cm⁻¹, moving the atoms mostly along b, with 73% of its kinetic energy on In (56% on In1 and 18% on In2) and 24% on S (17% on S2). Under 40 cm⁻¹ the fit can be off by tens of cm⁻¹, and can hide a weak instability.", "At 600 K its phonons are strongly damped. Heat then also shifts their frequencies, which is left out, and can change the value by a third or more.", "A separate calculation of its harmonic spectrum, by frozen waves, found no imaginary mode at its own wavevectors."]}, "run_times": {"this_property": ["Drawing of randomly displaced supercells: 2 s on 4 vCPUs (Intel Xeon).", "r²SCAN single point, 104 runs: from 17 s (42 atoms, 24 k-points) to 76 s (70 atoms, 30 k-points) on 16 vCPUs (AMD EPYC), summing to 66 min.", "phono3py and FourPhonon, phonon Boltzmann transport with three-phonon scattering and randomly sampled four-phonon processes, after a fit of force constants to given forces (14 atoms, 490 three-phonon q-points): 3.5 min on 16 vCPUs (Intel Xeon).", "Together these used 18 vCPU-hours."]}}